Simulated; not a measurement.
{"formula": "CoPd6Cu", "space_group": "Fm-3m", "property": "Bader charges", "method": {"name": "r²SCAN, with Bader's analysis of the density", "program": "our DFT code", "known_error": "In our tests on over 100 crystals, our DFT code's and VASP's mean charges of an element differed by 0.01 e in the median, and by about 0.3 e at most, in perchlorates, where our DFT code's match a calculation with all the electrons."}, "notes": ["A Bader charge is not an oxidation state: in a salt it's usually smaller, and in an alloy it also counts how the atoms share the space.", "Our own script averages the atoms' charges, and gives any maximum of the density on a bond between two like atoms of a non-metal or metalloid to those atoms.", "Electrons between the atoms, as in an electride, count as an atom's unless the density has a maximum there.", "The remaining notes are on the crystal's structure and ground state.", "r²SCAN puts the magnetic metals Cr, Fe and Co too low in energy beside many of their compounds, so one that has been made can seem unstable, most of all where that element is among its competing phases.", "r²SCAN can give a metal moments that are too large, or that the real one lacks, and can choose the wrong order."], "structure": {"cell": {"a": 7.688}, "sites": [["Co", "4a", 0, 0, 0], ["Pd", "24d", 0, 0.25, 0.25], ["Cu", "4b", 0.5, 0.5, 0.5]], "relaxed_in": "r²SCAN", "starting_structure": "a calculated one, made by putting other elements into a structure from the Materials Project or the Crystallography Open Database and relaxing it with the learned potential PET-OMat"}, "values": {"mean_charges_e": {"Co": 0.57, "Pd": -0.15, "Cu": 0.31}, "mean_basin_volumes_Å3": {"Co": 11.1, "Pd": 15.2, "Cu": 11.1}}, "ground_state": {"method": "r²SCAN", "program": "our DFT code", "energy_above_hull_meV_per_atom": 30, "magnetic_order": "ferromagnetic"}, "run_times": {"this_property": ["Our DFT code, r²SCAN single point with Bader charges (8 atoms, 9×9×9 k-mesh, spin-polarised): 44 s on 4 vCPUs (AMD EPYC)."]}}